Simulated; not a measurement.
{"formula": "Sr2SnF8", "space_group": "C2/m", "property": "Seebeck coefficient against doping and temperature", "of": {"carriers": "holes"}, "method": {"name": "Boltzmann equation at a constant relaxation time, on HSE06's bands with spin–orbit coupling, as our own script fitted them to its levels and r²SCAN's", "program": "The DFT code and BoltzTraP2 26.3.1", "known_error": "In our only tests with gaps over 1 eV in r²SCAN, on three oxides and TiCoSb, whose gaps reach 2.2 eV, it fell short of all 14 measured coefficients, typically by a third."}, "notes": ["BoltzTraP2 interpolated the bands from 216 k-points that symmetry leaves distinct, and misses further points near the edges by about 1 meV.", "Each mass is that of one parabolic band with as many holes and the same conductivity or Seebeck coefficient.", "While one sign of carrier conducts, the coefficient depends on how the relaxation time changes with energy, and not on its length. The second set of values has scattering in proportion to the density of states, which in doped crystals missed measurements by more, nearly always falling short, and sometimes had the wrong sign.", "Doping only moves the Fermi level in the static crystal's bands, which is crude at 10²¹ per cm³. Phonon drag and polarons are left out, and whether the crystal can be so doped or so heated isn't calculated.", "The remaining notes are on the crystal's structure and ground state.", "The gap of a halide in r²SCAN is typically 25 to 35% too narrow, by our tests."], "caution": "Some of these results are doubtful; see the notes after them.", "values": {"net_doping_per_cm3": [1e+18, 1e+19, 1e+20, 1e+21], "seebeck_coefficient_microvolt_per_K": {"300 K": [732, 534, 334, 121], "600 K": [769, 570, 372, 170], "900 K": [814, 615, 417, 220]}, "seebeck_coefficient_with_scattering_by_density_of_states_microvolt_per_K": {"300 K": [756, 558, 358, 138], "600 K": [765, 567, 367, 159], "900 K": [792, 593, 394, 192]}, "seebeck_coefficient_by_axis_microvolt_per_K": {"best conducting": {"300 K": [732, 534, 334, 121], "600 K": [768, 569, 370, 169], "900 K": [812, 613, 415, 218]}, "second": {"300 K": [764, 566, 372, 237], "600 K": [931, 733, 535, 338], "900 K": [950, 752, 553, 352]}, "third": {"300 K": [720, 523, 328, 192], "600 K": [932, 734, 537, 348], "900 K": [960, 762, 563, 363]}}, "conductivity_over_relaxation_time_1e18_per_ohm_m_s": {"300 K": [0.0099, 0.099, 0.98, 9.4], "600 K": [0.0069, 0.069, 0.68, 6.1], "900 K": [0.0044, 0.044, 0.44, 3.9]}, "conductivity_over_relaxation_time_by_axis_1e18_per_ohm_m_s": {"best conducting": {"300 K": [0.03, 0.3, 2.9, 28], "600 K": [0.021, 0.21, 2.0, 18], "900 K": [0.013, 0.13, 1.3, 12]}, "second": {"300 K": [5.4e-05, 0.00054, 0.0053, 0.05], "600 K": [9.8e-05, 0.00099, 0.01, 0.11], "900 K": [0.00013, 0.0013, 0.013, 0.14]}, "third": {"300 K": [2.2e-05, 0.00022, 0.0021, 0.016], "600 K": [3.2e-05, 0.00032, 0.0032, 0.035], "900 K": [4.3e-05, 0.00043, 0.0043, 0.045]}}, "fermi_level_below_the_valence_band_top_eV": {"300 K": [-0.18, -0.12, -0.06, 0.02], "600 K": [-0.39, -0.27, -0.15, -0.02], "900 K": [-0.63, -0.45, -0.27, -0.09]}, "conductivity_mass_in_electron_masses": {"300 K": [2.9, 2.9, 2.9, 3.0], "600 K": [4.1, 4.1, 4.1, 4.6], "900 K": [6.4, 6.4, 6.5, 7.1]}, "seebeck_mass_in_electron_masses": {"300 K": [6.4, 6.4, 6.2, 4.6], "600 K": [4.2, 4.2, 4.2, 3.7], "900 K": [4.0, 4.0, 4.0, 3.8]}, "highest_power_factor_over_relaxation_time_1e10_W_per_m_K2_s": {"300 K": 17, "600 K": 18, "900 K": 19}, "doping_at_that_power_factor_per_cm3": {"300 K": 5e+20, "600 K": 7e+20, "900 K": 1e+21}, "seebeck_coefficient_at_that_power_factor_microvolt_per_K": {"300 K": 192, "600 K": 197, "900 K": 220}, "gap_of_these_bands_eV": 6.85}, "structure": {"cell": {"a": 10.153, "b": 7.664, "c": 4.724, "beta": 109.25}, "sites": [["Sr", "4i", 0.3398, 0, 0.6407], ["Sn", "2a", 0, 0, 0], ["F", "4i", 0.1185, 0, 0.7514], ["F", "4i", 0.4098, 0, 0.1911], ["F", "8j", 0.1285, 0.1781, 0.2549]], "relaxed_in": "r²SCAN", "starting_structure": "a calculated one from the Alexandria database"}, "ground_state": {"method": "r²SCAN", "program": "dft", "energy_above_hull_meV_per_atom": 8, "magnetic_order": "none"}, "notes_on_the_results": {"notes": ["The bands are r²SCAN's, corrected by a fit to HSE06's own levels at 44 k-points. Near the edges the fit misses a point that is left out of it by about 1 meV, on average.", "The bands have a gap of 6.85 eV, against a gap of 5.47 eV in r²SCAN with spin–orbit coupling.", "Within 0.3 eV of their top, the valence bands have maxima at Γ (one valley), at Γ (one valley, 0.14 eV lower) and at a point near k = (0.07, 0.13, −0.12) (2 valleys, 0.22 eV lower). Here k is in the reciprocal axes of the conventional cell. Valleys with a barrier of under 15 meV between them count as one.", "The values without an axis are for grains of all orientations side by side. In so low a symmetry the axes are the conductivity's principal ones, which are found anew at each doping and temperature. It can conduct under 5% as well along the second and along the third as it does at best, so the coefficient there is of little use.", "The highest power factor is sought among the dopings of 10¹⁷ to 10²¹ per cm³ that give the coefficient the carriers' own sign, and leave the Fermi level within 0.5 eV of the gap. At 900 K it is still rising at one of those limits."]}, "run_times": {"this_property": ["r²SCAN+SOC single point with band energies, 6 runs (11 atoms, 60 k-points): from 8 s (bands at 12 k-points) to 28 s (bands at 146 k-points) on 16 vCPUs (AMD EPYC), summing to 83 s.", "Gaussian-process model of a hybrid's correction to the bands, 3 runs: 1 to 2 s each on 4 vCPUs (Intel Xeon), summing to 4 s.", "HSE06+SOC single point with band energies, 2 runs (11 atoms, 30 k-points, light settings): 59 s (bands at 14 k-points) and 71 s (bands at 18 k-points) on 16 vCPUs (AMD EPYC).", "BoltzTraP2, band interpolation and Boltzmann transport (11 atoms, 8 bands, 216 irreducible k-points): 5 s on 4 vCPUs (Intel Xeon).", "BoltzTraP2, band interpolation and search for valleys (11 atoms, 8 bands, 216 irreducible k-points): 2 s on 4 vCPUs (Intel Xeon).", "Together these used 58 vCPU-minutes."]}}